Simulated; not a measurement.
{"film": "amorphous InGaZnO₄", "defect": "one added H", "method": "Plane-wave PAW DFT in VASP 6.6.1, with the potentials In_d, Ga_d_GW, Zn, O and H, at 450 eV, in a periodic amorphous cell of about 72 metal atoms, made self-consistent at the one k-point (¼, ¼, ¼). Each run begins with a rough one in PBEsol, which in a charged cell gives a BRMIX warning, as it starts from neutral atoms. Every run is a single point at a structure that r²SCAN relaxed in our DFT code, in a cell that a learned potential had quenched. A defect's structure is a minimum from a search about one site. It needn't be the lowest there, nor its charge the stable one. The cell has one defect for about 100 O, and a uniform background cancels any charge. Its O are matched to the perfect film's by the least movement, which also names any vacant site, and a distance from the defect is from the nearest of that site and its H. r²SCAN and LAK are meta-GGAs, and HSE06 is a screened hybrid. A quadrupole coupling, as NMR sees it, is C_Q = eQV_zz/h, where V_zz is the largest principal value in size of the electric field gradient at the nucleus, with the atoms at rest and no spin. η is that tensor's asymmetry, from 0 to 1, and near 1 the sign of C_Q means little. Q is 2.85783 for ²H, −25.58 for ¹⁷O, 772 for ¹¹⁵In, 107 for ⁷¹Ga and 122 for ⁶⁷Zn, in mb (Pyykkö, Mol. Phys. 116, 1328, 2018), the last good to 8%. The cores are frozen, so their polarisation is left out. The atoms described are any H, any hydroxyl's O, the nearest metal to any H on metal and, where electrons are trapped, the nearby metal or pair of metals whose spheres gain most s electrons in r²SCAN. Beside an H, those must also match the metals that hold the electrons in our DFT code. If that leaves no O or no metal, the most changed one is added, which is that within 4 Å whose 1s level the defect moves most, up or down. In, Ga and Zn count as bonded to O within 2.65, 2.35 and 2.5 Å, and to H within 2.45, 2.2 and 2.25, and H to O within 1.3.", "film's_making": "The film is modelled by 8 cubic, periodic and stoichiometric cells of 168 atoms, with no surface and no hydrogen of their own. A learned potential cooled each from a melt, at 10 K/ps from 1,900 to 700 K, at no pressure. r²SCAN relaxed the cells to zero pressure, though a cube keeps a shear stress of about 1 GPa, and aged them: it put a vacancy (neutral, and +2) or a proton at each O, or a hydride beside each metal atom, relaxed, undid that and relaxed again, and kept any form that was over 0.04 eV lower with no O–O or metal–metal bond. A wider search can still find lower ones. A sputtered or ALD film isn't made so, and its structure may differ.", "known_errors": "Against PySCF's r²SCAN with all electrons in 11 small molecules, the gradients at In, Ga and Zn were on average 10 to 12% too small with the usual potentials, and 2 to 4% with semicore ones, which free the next s and p shells. With either they were about 4% too small at O, and 3% too large at H. In four cells of amorphous InGaZnO₄, semicore potentials raised In's by 10%, Ga's by 9% and Zn's by 4%. No value here is corrected for that. In five defects' cells with the usual potentials, a cutoff of 600 eV or four k-points moved an element's in r²SCAN by under 1% on average. No larger cell was tried, and no second code has repeated a film.", "lab_check": "Against seven measured couplings of Zn, Ga and O in crystalline oxides and hydroxides, r²SCAN's median miss was 20%, which misses our bar of 15%, LAK's 20% and HSE06's 18%. r²SCAN's were 20 to 26% too small at three Ga, 43% at the one Zn, and up to 17% too large at three O. With semicore potentials, which we tried afterwards, its median miss was 18%. We found none at In or H, or in a film.", "series": "Quadrupole couplings: added H atoms in amorphous InGaZnO₄", "cell": {"name": "cell 8, site 126", "atoms_with_no_defect": "In24 Ga24 Zn24 O96", "side_Å": 12.92, "film's_density_g/cm³": 5.84}, "charge": "−1", "hydrogen_is": "a hydroxyl", "atoms_within_4_Å_of_the_defect_or_described_below,_by_their_numbers_in_this_cell,_xyz_in_Å": "H 168: 0.00 0.00 0.00; O 128: 0.62 0.01 -0.81; O 157: -0.52 -0.45 1.42; Ga 26: 1.06 -1.38 1.52; Ga 43: 2.21 0.99 -0.69; Zn 53: 0.91 -2.12 -1.56; O 90: -2.54 -0.76 -0.86; In 3: -0.24 1.28 -2.54; O 97: 2.02 0.05 2.07; O 137: -0.72 2.47 1.52; In 7: -2.40 -1.45 1.12; O 105: 2.04 -2.25 0.14; In 1: 0.19 1.10 2.87; O 126: 2.08 2.43 0.40; O 113: -0.77 2.94 -1.36; Zn 61: 0.31 3.41 0.18; O 92: -1.24 -3.24 0.82; O 88: 2.17 1.49 -2.47; O 103: -0.39 -2.13 -2.97; O 87: 3.85 0.25 -0.40", "about_this_form": ["In r²SCAN this form's highest filled level lies over the conduction edge or within 0.3 eV of it, so in a larger cell the band may take its electrons.", "Its H is bonded as at charge +1, and metals nearby trap the two further electrons. Except in Ga-rich films with no In, such forms nearly always lie over their site's form at +1 in HSE06, even with the Fermi level at the conduction edge.", "The film doesn't go back once this defect is undone, so its changes include a lasting rearrangement."], "nuclei": [{"nucleus": "²H of atom 168", "is": "a hydroxyl's H", "neighbours_(and_how_many_O_each_metal_has)": "nearest O at 1.021 and 1.58 Å; its O has Ga at 1.88 Å (4 O), Zn at 2.28 Å (5 O), In at 2.31 Å (3 O)", "C_Q_MHz": {"r²SCAN": 0.149, "LAK": 0.145, "HSE06": 0.149}, "η": {"r²SCAN": 0.03, "LAK": 0.04, "HSE06": 0.03}}, {"nucleus": "¹⁷O of atom 128", "is": "a hydroxyl's O", "neighbours_(and_how_many_O_each_metal_has)": "Ga at 1.88 Å (4 O), Zn at 2.28 Å (5 O), In at 2.31 Å (3 O); H at 1.021 Å", "from_the_defect_Å": 1.02, "in_the_perfect_film": "Ga at 1.86 Å (4 O), Ga at 2.09 Å (5 O), In at 2.10 Å (5 O), Zn at 2.17 Å (5 O)", "moved_from_there_Å": 0.36, "in_the_perfect_film_in_r²SCAN": {"C_Q_MHz": 2.71, "η": 0.59}, "C_Q_MHz": {"r²SCAN": -3.89, "LAK": -4.08, "HSE06": -4.0}, "η": {"r²SCAN": 0.54, "LAK": 0.52, "HSE06": 0.53}}, {"nucleus": "¹¹⁵In of atom 3", "is": "a metal with a share of the trapped electrons", "neighbours": "O at 2.10, 2.31 and 2.43 Å; nearest metal Zn at 2.64 Å", "from_the_defect_Å": 2.85, "in_the_perfect_film": "O at 2.08, 2.09, 2.10, 2.14 and 2.30 Å; nearest metal Zn at 3.00 Å", "moved_from_there_Å": 2.48, "s_electrons_gained_in_r²SCAN": 0.3, "in_the_perfect_film_in_r²SCAN": {"C_Q_MHz": -223, "η": 0.9}, "C_Q_MHz": {"r²SCAN": -429, "LAK": -440, "HSE06": -449}, "η": {"r²SCAN": 0.53, "LAK": 0.51, "HSE06": 0.52}}], "other_atoms_within_4_Å": {"columns": "the atom (and its neighbours), its distance from the defect in Å, C_Q in MHz in the perfect film in r²SCAN, the same here in r²SCAN, LAK and HSE06, and η here in r²SCAN", "rows": ["O 157 (In2Ga, was In3Ga) 1.58 -2.11 3.29 -3.08 3.51 0.93", "Ga 26 (4 O, was 5 O) 2.31 -11.5 19.0 19.0 19.5 0.64", "Ga 43 (4 O) 2.52 -12.1 14.2 14.3 14.5 0.19", "Zn 53 (5 O) 2.78 -24.5 -28.0 -28.5 -29.2 0.53", "O 90 (In3, was In4) 2.78 -2.00 4.14 3.81 4.39 0.13", "O 97 (In2Ga) 2.89 -5.01 -5.35 -5.00 -5.58 0.51", "O 137 (InGaZn, was In2GaZn) 2.99 -3.13 4.82 4.45 5.01 0.27", "In 7 (6 O) 3.02 98 -171 -169 -181 0.73", "O 105 (InGaZn2) 3.04 3.22 3.98 3.78 4.10 0.18", "In 1 (6 O) 3.08 -148 -202 -200 -213 0.89", "O 126 (Ga2Zn) 3.23 -3.44 -3.59 -3.45 -3.74 0.78", "O 113 (InGaZn) 3.33 5.36 5.47 5.04 5.62 0.50", "Zn 61 (4 O) 3.43 -23.1 23.6 24.0 24.0 0.49", "O 92 (InGaZn) 3.57 4.51 4.37 4.00 4.60 0.62", "O 88 (InGaZn2, was GaZn2) 3.61 -3.00 1.95 -1.78 2.06 0.92", "O 103 (InZn3) 3.68 1.85 1.86 1.79 1.96 0.65", "O 87 (In2Ga) 3.88 4.55 5.32 4.92 5.55 0.17"]}, "run_times": ["r²SCAN ground state, with core levels and field gradients, in VASP, 2 runs (168 to 169 atoms): 492 to 594 s each on 16 vCPUs (AMD EPYC, Intel Xeon).", "LAK ground state, with core levels and field gradients, in VASP (169 atoms): 765 s on 16 vCPUs (AMD EPYC).", "HSE06 ground state, with core levels and field gradients, in VASP (169 atoms): 4,143 s on 16 vCPUs (AMD EPYC)."]}